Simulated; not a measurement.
{"formula": "Sr20Ta8O39", "space_group": "P1", "property": "band gap", "method": {"name": "HSE06, without phonons or spin–orbit coupling", "program": "dft", "known_error": "In our tests HSE06 closed several narrow gaps, of up to 0.3 eV, and an optical one of 0.75 eV. A zero can also be false where the real crystal has a lower symmetry."}, "notes": ["The calculation keeps the crystal's symmetry, so it could miss a gap that needs orbitals or charges to order, or atoms to pair."], "caution": "The crystal's structure or ground state is in some doubt; see the notes after the results.", "values": {"band_gap_eV": 0.0, "band_gap_with_spin_orbit_eV": null}, "structure": {"cell": {"a": 5.878, "b": 5.923, "c": 33.305, "alpha": 93.41, "beta": 90.06, "gamma": 119.64}, "sites": [["Sr", "1a", 0, 0, 0], ["Sr", "1a", -0.0397, -0.074, 0.808], ["Sr", "1a", 0.1015, 0.197, 0.236], ["Sr", "1a", 0.1364, 0.2246, 0.3411], ["Sr", "1a", 0.1957, 0.3756, 0.4499], ["Sr", "1a", 0.2103, 0.4154, 0.6468], ["Sr", "1a", 0.3056, 0.5806, 0.757], ["Sr", "1a", 0.31, 0.6119, 0.8674], ["Sr", "1a", 0.3389, 0.6857, 0.0691], ["Sr", "1a", 0.4428, 0.8846, 0.284], ["Sr", "1a", 0.4484, 0.8537, 0.1791], ["Sr", "1a", 0.5263, 0.0492, 0.5239], ["Sr", "1a", 0.5638, 0.0805, 0.6289], ["Sr", "1a", 0.6189, 0.2435, 0.7384], ["Sr", "1a", 0.6548, 0.3077, 0.9417], ["Sr", "1a", 0.6913, 0.3488, 0.0515], ["Sr", "1a", 0.7605, 0.5188, 0.1614], ["Sr", "1a", 0.786, 0.5579, 0.3581], ["Sr", "1a", 0.8734, 0.7376, 0.572], ["Sr", "1a", 0.8793, 0.7094, 0.467], ["Ta", "1a", -0.0155, -0.042, 0.904], ["Ta", "1a", 0.1286, 0.1046, 0.116], ["Ta", "1a", 0.2028, 0.3926, 0.5482], ["Ta", "1a", 0.3288, 0.6521, 0.9714], ["Ta", "1a", 0.5683, -0.0329, 0.404], ["Ta", "1a", 0.6352, 0.2698, 0.8366], ["Ta", "1a", 0.7759, 0.5416, 0.2599], ["Ta", "1a", 0.9928, 0.8297, 0.692], ["O", "1a", 0.0086, 0.1892, 0.0698], ["O", "1a", 0.0249, 0.5754, 0.0048], ["O", "1a", 0.085, 0.7502, 0.2259], ["O", "1a", 0.1022, 0.6006, 0.5158], ["O", "1a", 0.2043, 0.8499, 0.9371], ["O", "1a", 0.1125, 0.3071, 0.9373], ["O", "1a", 0.2064, 0.2029, 0.7105], ["O", "1a", 0.3031, 0.1828, 0.5821], ["O", "1a", 0.3263, 0.8314, 0.6916], ["O", "1a", 0.3155, 0.1554, 0.872], ["O", "1a", 0.3699, 0.893, 0.4505], ["O", "1a", 0.3493, 0.4811, 0.1319], ["O", "1a", 0.4151, 0.5904, 0.3884], ["O", "1a", 0.435, 0.709, 0.583], ["O", "1a", 0.4443, 0.0417, 0.3575], ["O", "1a", 0.4084, 0.9574, 0.8], ["O", "1a", 0.5179, 0.4731, 0.8071], ["O", "1a", 0.4681, 0.3348, 0.2923], ["O", "1a", 0.4597, 0.1014, 0.1161], ["O", "1a", 0.5016, 0.4643, 0.5113], ["O", "1a", 0.5449, -0.0257, 0.0061], ["O", "1a", 0.4408, 0.4594, 0.006], ["O", "1a", 0.5468, 0.6081, 0.2241], ["O", "1a", 0.6536, 0.7614, 0.9367], ["O", "1a", 0.6906, 0.2244, 0.2251], ["O", "1a", 0.7919, 0.3435, 0.4197], ["O", "1a", 0.7856, 0.7468, 0.7379], ["O", "1a", 0.8362, 0.4528, 0.6762], ["O", "1a", 0.7667, 0.0687, 0.8697], ["O", "1a", 0.8583, 0.6083, 0.8715], ["O", "1a", 0.8567, 0.8591, 0.2955], ["O", "1a", 0.884, 0.9155, 0.6452], ["O", "1a", 0.9077, 0.3265, 0.5839], ["O", "1a", 0.9025, -0.0334, 0.404], ["O", "1a", 0.9311, 0.3521, 0.8], ["O", "1a", 0.9338, 0.0209, 0.1628], ["O", "1a", 0.9661, 0.0758, 0.5124], ["O", "1a", 0.9686, 0.7305, 0.098], ["O", "1a", 1.0035, 0.47, 0.2967]], "relaxed_in": "r²SCAN", "starting_structure": "a calculated one from the Materials Project"}, "ground_state": {"method": "r²SCAN", "program": "dft", "energy_above_hull_meV_per_atom": 27, "band_gap_eV": 0.0, "band_gap_with_spin_orbit_eV": 0.0, "magnetic_order": "none", "kind_of_order_is_decided_in_this_method": false}, "notes_on_the_results": {"notes": ["HSE06 with spin–orbit coupling wasn't run, since it would probably need more memory than a run is given here.", "The remaining notes are on the crystal's structure and ground state.", "The crystal's relaxation moved far from the starting structure.", "The magnetic order is undecided, since the lowest states are too close to rank with confidence.", "The ground state's Fermi level lies about 0.6 eV above a gap of about 3.6 eV, with 2 electrons between them for every 67 atoms."]}, "run_times": {"this_property": ["HSE06 single point with band energies (67 atoms, 9 k-points, bands at 7 k-points): 2.5 min on 32 vCPUs (AMD EPYC).", "HSE06 single point (67 atoms, 9 k-points): 74 s on 32 vCPUs (AMD EPYC).", "Together these used 2.0 vCPU-hours."]}}